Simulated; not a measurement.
{"formula": "MnCr2O4", "space_group": "Fd-3m", "property": "infrared spectrum", "method": {"name": "PBEsol+U (U = 2.8 eV on Cr and 3.9 eV on Mn), from the harmonic vibrations at Γ and the Born charges", "program": "dft", "known_error": "In our tests of r²SCAN on 200 measured infrared and Raman lines of 41 crystals, half of the frequencies were within 1.6% and nine in ten within 7%, soft ones worst, but no intensity was compared with a measurement; none of those tests was in PBEsol+U."}, "notes": ["By symmetry, the optical modes are A1g + Eg + 3T2g, seen in Raman spectra alone; 4T1u, seen in infrared spectra alone; and 2A2u + 2Eu + T1g + 2T2u, seen in neither.", "The lines are at their harmonic, transverse frequencies. Stability away from Γ wasn't calculated. Only some are described one by one, mostly the strongest. Intensities are areas, averaged over directions and for a mole of the formula as it's written. A relative one has the largest as 100, and is null where symmetry forbids the line. Only the main shares of the kinetic energy are given. A line with no motion named may still stretch bonds.", "The remaining notes are on the crystal's structure and ground state.", "In our tests on oxides, the gap in r²SCAN with a U missed measured ones by 0.5 eV on average, and was about as often too wide as too narrow.", "r²SCAN+U can choose the wrong magnetic order, or give one to a crystal that really has none."], "caution": "Some of these results are doubtful; see the notes after them.", "values": {"infrared_active_lines": 4, "strongest_line_cm-1": 464, "its_intensity_km_per_mol": 2960, "total_intensity_km_per_mol": 4584, "highest_polar_longitudinal_frequency_cm-1": 675, "lines": [{"frequency_cm-1": 189, "symmetry": "T2g", "relative_intensity": null, "raman_active": true, "kinetic_energy": "Mn 93%"}, {"frequency_cm-1": 198, "symmetry": "T1u", "relative_intensity": 4, "raman_active": false, "kinetic_energy": "Mn 62%, Cr 25%"}, {"frequency_cm-1": 380, "symmetry": "T1u", "relative_intensity": 11, "raman_active": false, "kinetic_energy": "Cr 78%"}, {"frequency_cm-1": 464, "symmetry": "T1u", "relative_intensity": 100, "raman_active": false, "kinetic_energy": "O 68%, Cr 31%", "motion": "stretches Cr–O"}, {"frequency_cm-1": 576, "symmetry": "T1u", "relative_intensity": 40, "raman_active": false, "kinetic_energy": "O 79%, Cr 19%", "motion": "stretches Cr–O and Mn–O"}, {"frequency_cm-1": 666, "symmetry": "A1g", "relative_intensity": null, "raman_active": true, "kinetic_energy": "O 100%", "motion": "stretches Mn–O and Cr–O"}], "all_absorbing_lines_cm-1": [198, 380, 464, 576], "their_relative_intensities": [4, 11, 100, 40]}, "structure": {"origin_choice": 2, "cell": {"a": 8.45}, "sites": [["Mn", "8a", 0.125, 0.125, 0.125], ["Cr", "16d", 0.5, 0.5, 0.5], ["O", "32e", 0.2641, 0.2641, 0.2641]], "relaxed_in": "r²SCAN+U (U = 1.7 eV on Mn and 1 eV on Cr)", "starting_structure": "a measured one from the Crystallography Open Database"}, "ground_state": {"method": "r²SCAN+U", "program": "dft", "energy_above_hull_meV_per_atom": 0, "magnetic_order": "ferrimagnetic"}, "notes_on_the_results": {"notes": ["Perturbation theory here doesn't take r²SCAN+U with spin, so the crystal was relaxed again in PBEsol+U, with a U of 2.8 eV on Cr and 3.9 eV on Mn. These results are for that crystal, and the structure that is given is the one from which it began. The new cell is 0.3% smaller, and its gap on the k-mesh is 2.58 eV.", "The Born charges, as means over directions and each element's atoms, are 2.34 for Mn, 3.00 for Cr and −2.09 for O. A flat surface's strongest phonon polariton, at which the permittivity is −1, lies at 654 cm⁻¹.", "The remaining notes are on the crystal's structure and ground state.", "The lowest calculated mixture of competing phases rests on the fitted energy of Cr, with which that metal's compounds are usually off by 0.1 eV for each of its atoms, and seldom by over 0.3. Alloys and other metal-rich compounds of Cr are left out in r²SCAN+U, and one of them might lower the mixture."]}, "run_times": {"this_property": ["PBEsol+U single point, 2 runs (14 atoms, spin-polarised): 13 s (4×4×4 k-mesh) and 17 s (7×7×7 k-mesh) on 4 vCPUs (AMD EPYC).", "PBEsol+U relaxation (14 atoms, 4×4×4 k-mesh, spin-polarised, 4 steps): 34 s on 4 vCPUs (AMD EPYC).", "PBEsol+U single point with band energies, 3 runs (14 atoms, 7×7×7 k-mesh, spin-polarised): from 9 s (bands at 18 k-points) to 27 s (bands at 34 k-points) on 4 vCPUs (AMD EPYC), summing to 56 s.", "PBEsol+U DFPT Γ-point phonons, permittivity and Born charges with their ground state (14 atoms, 5×5×5 k-mesh, spin-polarised): 2.3 min on 16 vCPUs (AMD EPYC).", "Together these used 45 vCPU-minutes."]}}